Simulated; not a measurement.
{"formula": "WSCl4", "space_group": "P-1", "property": "orbital make-up of the electronic states", "method": {"name": "r²SCAN+U+rVV10 (U = 3 eV on W), with Löwdin's projections of the states", "program": "our DFT code", "known_error": "In our tests on eleven compounds of Cr to Ni, VASP's U, which acts on other orbitals than our DFT code's, gave the d states 1 to 9 points more of the valence edge, in one made the lowest empty state another band's, and moved the d states' centre up by up to 0.4 eV and the anion's p down by up to 0.6 in the five where those were compared, while another choice of orbitals often changes a share by 10 to 60% of itself."}, "notes": ["Our DFT code projects the states on free atoms' orbitals, made orthogonal by Löwdin's method, and our own script averages over energy, so counts and shares are approximate.", "A shell's centre is the mean energy of the middle 80% of its filled states, over all its element's atoms, and its marks are the means around their 10% and 90% points. Its count includes its share of the bonds, so a formally empty shell has one too.", "Energies are from the valence-band top, and states are counted down to −17 eV. A shell may have gaps between its marks, so its centre is a mean and needn't be a level. Weight in a distant band can pull a mark far out, and the centre too.", "The U lowers the filled states of the shell that it acts on and raises the empty ones, so these figures depend on its size.", "The shares of the highest filled and the lowest empty state are means over any states that are degenerate with them. Those within 0.3 eV can differ, since a flatter band nearby can outweigh that state.", "The rest of the states lies in shells that aren't named, such as most elements' outer s, or in no orbital, as between the atoms. Most metals' empty p shells aren't projected on, so their neighbours' counts and shares take in part of that weight.", "These states are calculated without spin–orbit coupling, which would split W 5d.", "The remaining notes are on the crystal's structure and ground state.", "In our tests on five chlorides and bromides, the gap in r²SCAN with a U was up to 1.5 eV too narrow."], "values": {"filled_shells": {"W 5d": {"electrons_per_atom": 4.3, "centre_eV": null, "lower_mark_eV": null, "upper_mark_eV": -1.6}, "S 3p": {"electrons_per_atom": 4.1, "centre_eV": -1.7, "lower_mark_eV": -3.4, "upper_mark_eV": -0.2}, "Cl 3p": {"electrons_per_atom": 5.3, "centre_eV": -1.98, "lower_mark_eV": -4.0, "upper_mark_eV": -0.4}}, "shares_within_0.3_eV_of_the_valence_band_top_percent": {"Cl 3p": 66, "S 3p": 28, "W 5d": 5, "the rest": 1}, "shares_within_0.3_eV_of_the_conduction_band_bottom_percent": {"W 5d": 68, "Cl 3p": 26, "S 3p": 3, "the rest": 3}, "shares_of_the_highest_filled_state_percent": {"Cl 3p": 61, "S 3p": 33, "W 5d": 5, "the rest": 1}, "shares_of_the_lowest_empty_state_percent": {"W 5d": 70, "Cl 3p": 24, "S 3p": 2, "the rest": 3}}, "structure": {"cell": {"a": 6.046, "b": 6.883, "c": 8.181, "alpha": 75.89, "beta": 68.71, "gamma": 86.11}, "sites": [["W", "2i", 0.1393, 0.2599, 0.2819], ["S", "2i", 0.3118, 0.5376, 0.203], ["Cl", "2i", 0.0792, 0.2338, 0.0277], ["Cl", "2i", 0.1208, 0.1565, 0.5819], ["Cl", "2i", 0.2511, 0.655, 0.6042], ["Cl", "2i", 0.4514, 0.0488, 0.2136]], "relaxed_in": "r²SCAN+U+rVV10 (U = 3 eV on W)", "starting_structure": "a calculated one from the Materials Project"}, "ground_state": {"method": "r²SCAN+U+rVV10", "program": "our DFT code", "energy_above_hull_meV_per_atom": 42, "magnetic_order": "none"}, "notes_on_the_results": {"notes": ["Part of W 5d lies far down, among the s bands, which pull its lower mark down to −9.6 eV, and can pull its centre too, which comes out at −3.48 eV, so neither is given as a value."]}, "run_times": {"this_property": ["Our DFT code, r²SCAN+U+rVV10 single point with density of states (12 atoms, 80 k-points, 720-point k-mesh for the density of states): 65 s on 16 vCPUs (Intel Xeon)."]}}